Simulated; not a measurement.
{"formula": "CuZrF6", "space_group": "I4/mmm", "property": "altermagnetism and spin splitting", "method": {"name": "r²SCAN+U (U = 3 eV on Cu)", "program": "dft", "known_error": "Its classing of a given order agreed with a second analysis for all 137 antiferromagnets in our tests, so it is as sure as the calculated order and structure."}, "notes": ["These values belong to the calculated collinear order, which may well not be the real one, and another order would have others.", "In the calculated order, spins are opposed in half of the Cu–Cu pairs at 5.65 Å and in half at 5.75 Å. The real crystal's pattern can be another.", "The remaining notes are on the crystal's structure and ground state.", "In our tests on five chlorides and bromides, the gap in r²SCAN with a U was up to 1.5 eV too narrow. We have tested no fluoride, whose gap may be several eV too narrow.", "r²SCAN+U can choose the wrong magnetic order, or give one to a crystal that really has none.", "With a U, an order of the d orbitals can distort a crystal far more than it really does."], "values": {"is_altermagnet": false, "largest_spin_moment_within_a_sphere_μB": 0.85}, "structure": {"cell": {"a": 5.752, "c": 7.857}, "sites": [["Cu", "2a", 0, 0, 0], ["Zr", "2b", 0, 0, 0.5], ["F", "4e", 0, 0, 0.2412], ["F", "8h", 0.254, 0.254, 0]], "relaxed_in": "r²SCAN+U (U = 3 eV on Cu)", "starting_structure": "a calculated one from the Materials Project"}, "ground_state": {"method": "r²SCAN+U", "program": "dft", "energy_above_hull_meV_per_atom": 43, "magnetic_order": "antiferromagnetic"}, "notes_on_the_results": {"notes": ["It isn't an altermagnet, since a translation takes one spin's atoms to the other's, which makes the two spins' bands the same at every k-point. None of the orders that were searched is one.", "The remaining notes are on the crystal's structure and ground state.", "The crystal's relaxation began in space group Fm-3m with 8 atoms in the primitive cell, and didn't keep that symmetry.", "Another structure of this formula, one from the Materials Project in space group P-1, lies 6 meV per atom below the crystal."]}}